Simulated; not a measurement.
{"formula": "CaBiF6", "space_group": "R-3", "property": "relaxed structure and formation energy", "method": {"name": "r²SCAN", "program": "dft", "known_error": "On oxides and halides in our tests, it missed measured formation enthalpies by 0.07 eV per atom and volumes by 1% on average. Its competing phases and elements may have used any of our builds. Put on one zero, their energies agreed within 0.13 meV per atom in nine of ten, but about one magnetic run in fifty ended in another state."}, "notes": ["A learned potential took the relaxation's first steps, and DFT finished it. No distortion of lower symmetry was looked for, except any that an order of spins or orbitals brings, so the crystal may be unstable against one.", "The values with spin–orbit coupling rest on a further run, with no atom moved and the spins started along c. All the others leave it out. In our tests on four compounds of Pb, formation energies lay 0.12 eV per atom below measured enthalpies on average without the coupling, and 0.03 below with it.", "Without spin–orbit coupling, which lowers free atoms of Tl, Pb, Bi and Po, the cohesive energy is too high.", "The formation energy is relative to fcc Ca, rhombohedral Bi and F₂ molecules.", "Our list of phases has no other structure of this formula, so none was compared.", "Its gap is called direct or indirect in the zone of the magnetic cell, which is twice as large as the crystal's primitive cell and folds its bands.", "r²SCAN can choose the wrong magnetic order, or give one to a crystal that really has none."], "caution": "Some of these results are doubtful; see the notes after them.", "values": {"formation_energy_eV_per_atom": -2.912, "energy_above_hull_meV_per_atom": 90, "cohesive_energy_eV_per_atom": 4.12, "band_gap_eV": 0.64, "gap_is_direct": false, "least_direct_gap_eV": 0.71, "density_g_per_cm3": 4.26, "volume_Å3_per_atom": 17.69, "magnetic_order": "antiferromagnetic", "kind_of_order_is_decided_in_this_method": true, "net_moment_μB_per_formula_unit": 0.0, "formation_energy_with_spin_orbit_eV_per_atom": -2.84, "band_gap_with_spin_orbit_eV": 0.64, "dimensions_of_bonding": 3, "is_polar": false, "nearest_neighbours_Å": {"Bi–F": 2.13, "Ca–F": 2.26}, "neighbours": {"Ca": "6 F at 2.26 Å [CaF₆ octahedron]", "Bi": "6 F at 2.13 Å [BiF₆ octahedron]", "F": "1 Bi at 2.13 Å and 1 Ca at 2.26 Å"}, "lowest_mixture_of_other_formulas": [{"formula": "CaBiF7", "space_group": "P2_12_12", "share_of_atoms": 0.562, "formation_energy_eV_per_atom": -2.762, "structure_is_from": "our own calculations"}, {"formula": "BiF3", "space_group": "Pnma", "share_of_atoms": 0.25, "formation_energy_eV_per_atom": -2.612, "structure_is_from": "the Materials Project"}, {"formula": "CaF2", "space_group": "Fm-3m", "share_of_atoms": 0.188, "formation_energy_eV_per_atom": -4.245, "structure_is_from": "the Materials Project"}], "energy_above_that_mixture_meV_per_atom": 90}, "structure": {"cell": {"a": 5.602, "c": 15.62}, "sites": [["Ca", "3a", 0, 0, 0], ["Bi", "3b", 0, 0, 0.5], ["F", "18f", 0.0092, 0.3774, 0.247]], "relaxed_in": "r²SCAN", "before_relaxation": {"source": "a calculated one from the Materials Project", "space_group": "R-3", "cell": {"a": 5.553, "c": 15.602}, "sites": [["Ca", "3a", 0, 0, 0], ["Bi", "3b", 0, 0, 0.5], ["F", "18f", 0.0103, 0.3673, 0.2474]]}}, "notes_on_the_results": {"notes": ["The hull is built from a list of measured and predicted phases of these elements, in the same method. Most of those were relaxed by a learned potential and then loosely by DFT, which in a few left the potential's cell as it was. Unlike the crystal, the competing phases and elements weren't searched for opposed orders of spins that no one atom holds, which could lower some of them.", "Through its 6 F, Ca shares corners with 6 Bi. Through its 6 F, Bi shares corners with 6 Ca.", "Each spin is spread over several atoms or lies between them. The spin density's absolute value adds up to 1.09 μB per formula unit, and the moments within atomic spheres, without their signs, to 0.85. The state that counts as parallel spins has a net moment of 1.00 μB per formula unit.", "Spin–orbit coupling changes the gap by at most a third, and on average narrows the direct gaps by under a third of the least one, so the bands are taken not to be inverted by it.", "Where a spin is spread over several atoms, as here, the gap in r²SCAN was typically about half of HSE06's in our tests.", "By the formula's charges, its Bi has a partly filled s shell, so in the real crystal those ions may split into two valences, and have no moments. In our tests the lowest forms of BaBiO₃, SrBiO₃ and BiO₂ had two Bi sites and no moments."]}, "run_times": {"relaxation_and_ground_state": ["r²SCAN single point, 26 runs: from 3 s (8 atoms, 98 k-points, light settings) to 8.3 min (16 atoms, 200 k-points, spin-polarised) on 4 vCPUs, summing to 22 min.", "r²SCAN relaxation (8 atoms, 162 k-points, spin-polarised, 7 steps): 14 s on 4 vCPUs (AMD EPYC).", "r²SCAN single point with band energies, 3 runs (16 atoms, spin-polarised): from 23 s (49 k-points, bands at 10 k-points) to 85 s (196 k-points, bands at 71 k-points) on 4 vCPUs (Intel Xeon), summing to 2.8 min.", "r²SCAN+SOC single point with band energies (16 atoms, 49 k-points, bands at 10 k-points): 3.0 min on 4 vCPUs (Intel Xeon).", "r²SCAN+SOC single point with band energies (16 atoms, 49 k-points, with a search for the band edges over many further k-points): 5.8 min on 16 vCPUs (Intel Xeon).", "Together these used 3.4 vCPU-hours."]}}